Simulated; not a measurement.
{"formula": "Sr2CaAsN", "space_group": "Imma", "property": "infrared spectrum", "method": {"name": "r²SCAN+rVV10, from the harmonic vibrations at Γ and the Born charges, with the response to a field in r²SCAN", "program": "dft", "known_error": "In our tests of r²SCAN on 200 measured infrared and Raman lines of 41 crystals, half of the frequencies were within 1.6% and nine in ten within 7%, soft ones worst, but no intensity was compared with a measurement."}, "notes": ["By symmetry, the optical modes are 3Ag + 2B1g + 3B2g + 4B3g, seen in Raman spectra alone; 5B1u + 4B2u + 4B3u, seen in infrared spectra alone; and 2Au, seen in neither.", "Only a few kinds of bond are examined in naming a mode's motion, so it may also stretch others.", "The lines are at their harmonic, transverse frequencies, and a negative one is imaginary. Stability away from Γ wasn't calculated. Intensities are areas, averaged over directions and for a mole of the formula as it's written. A relative one has the largest as 100, and is null where symmetry forbids the line. Brackets give the direction of the field that is absorbed. Only the main shares of the kinetic energy are given."], "caution": "Some of these results are doubtful; see the notes after them.", "values": {"infrared_active_lines": 13, "strongest_line_cm-1": null, "as_calculated_for_the_unstable_structure": {"strongest_line_cm-1": 309, "its_intensity_km_per_mol": 1238, "total_intensity_km_per_mol": 4601, "highest_polar_longitudinal_frequency_cm-1": 446, "lines": [{"frequency_cm-1": -44, "symmetry": "B2g", "relative_intensity": null, "raman_active": true, "kinetic_energy": "Ca 47%, Sr 40%"}, {"frequency_cm-1": -8, "symmetry": "B1g", "relative_intensity": null, "raman_active": true, "kinetic_energy": "Sr 100%"}, {"frequency_cm-1": 41, "symmetry": "B3u (∥ a)", "relative_intensity": 18, "raman_active": false, "kinetic_energy": "Ca 51%, As 38%"}, {"frequency_cm-1": 76, "symmetry": "Ag", "relative_intensity": null, "raman_active": true, "kinetic_energy": "Sr 77%, Ca 21%"}, {"frequency_cm-1": 79, "symmetry": "Au", "relative_intensity": null, "raman_active": false, "kinetic_energy": "Sr 100%"}, {"frequency_cm-1": 92, "symmetry": "B3u (∥ a)", "relative_intensity": 12, "raman_active": false, "kinetic_energy": "Sr 60%, As 33%"}, {"frequency_cm-1": 95, "symmetry": "B2g", "relative_intensity": null, "raman_active": true, "kinetic_energy": "As 77%, Sr 23%"}, {"frequency_cm-1": 96, "symmetry": "B1u (∥ c)", "relative_intensity": 12, "raman_active": false, "kinetic_energy": "Sr 61%, As 27%"}, {"frequency_cm-1": 100, "symmetry": "B2u (∥ b)", "relative_intensity": 19, "raman_active": false, "kinetic_energy": "As 74%, Sr 24%"}, {"frequency_cm-1": 115, "symmetry": "B3g", "relative_intensity": null, "raman_active": true, "kinetic_energy": "As 99%"}, {"frequency_cm-1": 128, "symmetry": "Ag", "relative_intensity": null, "raman_active": true, "kinetic_energy": "As 98%"}, {"frequency_cm-1": 130, "symmetry": "B3g", "relative_intensity": null, "raman_active": true, "kinetic_energy": "Sr 99%"}, {"frequency_cm-1": 135, "symmetry": "B1g", "relative_intensity": null, "raman_active": true, "kinetic_energy": "Sr 100%"}, {"frequency_cm-1": 139, "symmetry": "B1u (∥ c)", "relative_intensity": 11, "raman_active": false, "kinetic_energy": "As 46%, Sr 35%, Ca 18%"}, {"frequency_cm-1": 162, "symmetry": "B3g", "relative_intensity": null, "raman_active": true, "kinetic_energy": "Sr 70%, Ca 30%"}, {"frequency_cm-1": 167, "symmetry": "B2g", "relative_intensity": null, "raman_active": true, "kinetic_energy": "Ca 53%, Sr 37%"}, {"frequency_cm-1": 184, "symmetry": "B3u (∥ a)", "relative_intensity": 0, "raman_active": false, "kinetic_energy": "Sr 68%, Ca 29%"}, {"frequency_cm-1": 199, "symmetry": "Ag", "relative_intensity": null, "raman_active": true, "kinetic_energy": "Ca 79%, Sr 20%"}, {"frequency_cm-1": 210, "symmetry": "B1u (∥ c)", "relative_intensity": 3, "raman_active": false, "kinetic_energy": "Ca 55%, Sr 44%"}, {"frequency_cm-1": 217, "symmetry": "B2u (∥ b)", "relative_intensity": 6, "raman_active": false, "kinetic_energy": "Ca 61%, N 20%, Sr 18%"}, {"frequency_cm-1": 287, "symmetry": "B3g", "relative_intensity": null, "raman_active": true, "kinetic_energy": "Ca 70%, Sr 30%"}, {"frequency_cm-1": 299, "symmetry": "B2u (∥ b)", "relative_intensity": 90, "raman_active": false, "kinetic_energy": "N 76%, Ca 24%", "motion": "stretches Ca–N"}, {"frequency_cm-1": 303, "symmetry": "B1u (∥ c)", "relative_intensity": 93, "raman_active": false, "kinetic_energy": "N 94%", "motion": "stretches Sr–N"}, {"frequency_cm-1": 309, "symmetry": "B3u (∥ a)", "relative_intensity": 100, "raman_active": false, "kinetic_energy": "N 94%", "motion": "stretches Sr–N"}, {"frequency_cm-1": 424, "symmetry": "Au", "relative_intensity": null, "raman_active": false, "kinetic_energy": "N 100%", "motion": "stretches Sr–N"}, {"frequency_cm-1": 427, "symmetry": "B1u (∥ c)", "relative_intensity": 8, "raman_active": false, "kinetic_energy": "N 99%", "motion": "stretches Ca–N"}, {"frequency_cm-1": 430, "symmetry": "B2u (∥ b)", "relative_intensity": 0, "raman_active": false, "kinetic_energy": "N 100%", "motion": "stretches Sr–N"}]}}, "structure": {"cell": {"a": 7.134, "b": 9.409, "c": 7.241}, "sites": [["Sr", "8g", 0.25, 0.0302, 0.25], ["Ca", "4e", 0, 0.25, 0.9323], ["As", "4e", 0, 0.25, 0.516], ["N", "4a", 0, 0, 0]], "relaxed_in": "r²SCAN+rVV10", "starting_structure": "a calculated one, made by putting other elements into a structure from the Materials Project or the Crystallography Open Database and relaxing it with the learned potential PET-OMat"}, "ground_state": {"method": "r²SCAN+rVV10", "program": "dft", "energy_above_hull_meV_per_atom": 16, "magnetic_order": "none"}, "notes_on_the_results": {"notes": ["The second strongest line, at 303 cm⁻¹, is 93% as strong as the strongest, so a small error could make them change places. No line or strength counts as a value, since the structure is unstable.", "The Born charges, as means over directions and each element's atoms, are 2.38 for Sr, 2.41 for Ca, −3.14 for As and −4.03 for N.", "An imaginary frequency means that in r²SCAN+rVV10 the crystal would distort along that vibration. Moving the atoms along the vibration at 44i cm⁻¹ would lower the space group to C2/m.", "The remaining notes are on the crystal's structure and ground state.", "At its size, the gap in r²SCAN+rVV10 is typically 20 to 40% too narrow, by our tests, and can be under half the real one."]}, "run_times": {"this_property": ["r²SCAN+rVV10 finite-difference Γ-point phonons with their ground state (10 atoms, 192 k-points): 8 s on one H100 GPU.", "r²SCAN DFPT permittivity and Born charges with their ground state (10 atoms, 192 k-points, further k-points of its own for the field's response): 6.1 min on 4 vCPUs (Intel Xeon Platinum 8259CL).", "Together these used 24 vCPU-minutes and 8 s of an H100."]}}